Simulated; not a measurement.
{"formula": "C16H12CoN2O6", "space_group": "P2_1/c", "property": "electric field gradients and quadrupole couplings", "method": {"name": "r²SCAN+rVV10", "program": "dft", "known_error": "In our tests on 74 crystals, none a known magnet or with a U, 83 quadrupole couplings lay typically 10% from the measured ones, but small ones can be far off, and in four salts with nearly degenerate d orbitals Fe's Mössbauer splittings were mostly 1.6 to 3 times too large."}, "notes": ["The gradients are for atoms at rest. Vzz is the tensor's principal value of largest size. A coupling is the size of eQVzz/h, for the isotope's tabulated quadrupole moment Q (Stone, IAEA, INDC(NDS)-0833, 2021). A site's number counts its element's sites in the structure's order.", "The gradients are those of the magnetic state, whose order, uneven filling of the orbitals or slight distortion can give a site a gradient or an asymmetry that the structure's symmetry forbids. Where it makes a site's atoms differ, the largest is given. An NQR line leaves out the hyperfine field of that order, which would split it.", "Our tests had no ²H, and no ¹⁴N in a molecule. Where water or a CH₃, NH₃ or NH₄ group turns, a measured coupling is an average, and can be far smaller.", "The remaining notes are on the crystal's structure and ground state.", "Without a U, the gap in r²SCAN+rVV10 of a compound with moments on an open d shell can be several times too narrow.", "r²SCAN+rVV10 can choose the wrong magnetic order, or give one to a crystal that really has none."], "caution": "The crystal's structure or ground state is in some doubt; see the notes after the results.", "values": {"sites": {"N": {"Vzz_1e21_V_per_m2": -7.94, "asymmetry": 0.05, "isotope": "14N", "quadrupole_coupling_size_MHz": 3.93, "highest_NQR_line_MHz": 3.0}, "H1": {"Vzz_1e21_V_per_m2": 3.43, "asymmetry": 0.15, "isotope": "2H", "quadrupole_coupling_size_MHz": 0.237, "highest_NQR_line_MHz": 0.187}, "H2": {"Vzz_1e21_V_per_m2": 3.63, "asymmetry": 0.11, "isotope": "2H", "quadrupole_coupling_size_MHz": 0.251, "highest_NQR_line_MHz": 0.195}, "H3": {"Vzz_1e21_V_per_m2": 2.86, "asymmetry": 0.06, "isotope": "2H", "quadrupole_coupling_size_MHz": 0.197, "highest_NQR_line_MHz": 0.151}, "H4": {"Vzz_1e21_V_per_m2": 2.89, "asymmetry": 0.05, "isotope": "2H", "quadrupole_coupling_size_MHz": 0.2, "highest_NQR_line_MHz": 0.152}, "H5": {"Vzz_1e21_V_per_m2": 2.82, "asymmetry": 0.07, "isotope": "2H", "quadrupole_coupling_size_MHz": 0.195, "highest_NQR_line_MHz": 0.15}, "H6": {"Vzz_1e21_V_per_m2": 2.81, "asymmetry": 0.08, "isotope": "2H", "quadrupole_coupling_size_MHz": 0.194, "highest_NQR_line_MHz": 0.149}, "Co": {"Vzz_1e21_V_per_m2": 10.4, "asymmetry": 0.72, "Vzz_axis": "at 62° to its shortest bond (to O)", "isotope": "59Co", "quadrupole_coupling_size_MHz": 106, "highest_NQR_line_MHz": 21.5}, "C1": {"Vzz_1e21_V_per_m2": 3.78, "asymmetry": 0.52}, "C2": {"Vzz_1e21_V_per_m2": 2.48, "asymmetry": 0.56}, "C3": {"Vzz_1e21_V_per_m2": 3.23, "asymmetry": 0.09}, "C4": {"Vzz_1e21_V_per_m2": 3.3, "asymmetry": 0.09}, "C5": {"Vzz_1e21_V_per_m2": 3.22, "asymmetry": 0.3}, "C6": {"Vzz_1e21_V_per_m2": 3.23, "asymmetry": 0.28}, "C7": {"Vzz_1e21_V_per_m2": -2.23, "asymmetry": 0.4}, "C8": {"Vzz_1e21_V_per_m2": -3.7, "asymmetry": 0.04}, "O1": {"Vzz_1e21_V_per_m2": -13.4, "asymmetry": 0.76, "isotope": "17O", "quadrupole_coupling_size_MHz": 8.29, "highest_NQR_line_MHz": 2.28}, "O2": {"Vzz_1e21_V_per_m2": -13.3, "asymmetry": 0.66, "isotope": "17O", "quadrupole_coupling_size_MHz": 8.24, "highest_NQR_line_MHz": 2.31}, "O3": {"Vzz_1e21_V_per_m2": -13.0, "asymmetry": 0.55, "isotope": "17O", "quadrupole_coupling_size_MHz": 8.06, "highest_NQR_line_MHz": 2.3}}}, "structure": {"cell": {"a": 15.193, "b": 6.618, "c": 7.222, "beta": 95.13}, "sites": [["N", "4e", 0.4655, 0.2153, 0.7874], ["H", "4e", 0.0293, 0.1425, 0.3968], ["H", "4e", 0.0706, 0.1297, 0.6039], ["H", "4e", 0.2063, 0.0893, 0.9001], ["H", "4e", 0.2235, 0.0544, 0.3687], ["H", "4e", 0.36, 0.1031, 0.0562], ["H", "4e", 0.376, 0.043, 0.5314], ["Co", "2a", 0, 0, 0], ["C", "4e", 0.1175, 0.7437, 0.2723], ["C", "4e", 0.207, 0.7334, 0.3732], ["C", "4e", 0.2446, 0.5474, 0.4266], ["C", "4e", 0.2541, 0.588, 0.9111], ["C", "4e", 0.3293, 0.539, 0.5137], ["C", "4e", 0.3385, 0.5937, 0.0003], ["C", "4e", 0.3763, 0.7191, 0.5498], ["C", "4e", 0.4636, 0.7144, 0.6394], ["O", "4e", 0.0617, 0.2198, 0.4967], ["O", "4e", 0.0677, 0.5867, 0.2667], ["O", "4e", 0.0949, 0.5922, 0.6955]], "relaxed_in": "r²SCAN+rVV10", "starting_structure": "a measured one from the Crystallography Open Database"}, "ground_state": {"method": "r²SCAN+rVV10", "program": "dft", "energy_above_hull_meV_per_atom": 214, "magnetic_order": "ferromagnetic", "kind_of_order_is_decided_in_this_method": false}, "notes_on_the_results": {"notes": ["By Löwdin's projections, Co's d orbitals hold 7.24 electrons, and dxy + dx²−y² − (dxz + dyz)/2 − dz² is +0.35, with z along the axis of Vzz. These counts move charge from anions to cations, so they compare only between sites with like neighbours, and to about 0.03 electron. A positive imbalance makes Vzz more positive, but uneven p orbitals, which aren't counted, often outweigh it.", "The remaining notes are on the crystal's structure and ground state.", "The magnetic order is undecided, since the lowest states are too close to rank with confidence."]}, "run_times": {"this_property": ["r²SCAN+rVV10 single point with electric field gradients (74 atoms, 60 k-points, spin-polarised): 96 s on 16 vCPUs (AMD EPYC).", "r²SCAN+rVV10 single point (74 atoms, 60 k-points, spin-polarised): 2.5 min on 16 vCPUs (AMD EPYC).", "Together these used 66 vCPU-minutes."]}}